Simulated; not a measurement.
{"formula": "NbSi2", "space_group": "P6_222", "property": "relaxed structure and ground state", "method": {"name": "vdW-DF-cx", "program": "VASP 6.6.1", "in_general": "The crystal is relaxed with density functional theory in VASP, a plane-wave PAW code, using vdW-DF-cx, a nonlocal van der Waals functional, with spin. DFT starts from a learned potential's guess (PET-MAD or PET-OMat) where that lies near the starting structure, and from the starting structure too where the guess goes far. A few collinear magnetic orders are tried wherever a moment survives, and the relaxation keeps the starting symmetry unless such an order lowers it. All this is at 0 K, for perfectly ordered crystals, without zero-point energy, spin–orbit coupling or a Hubbard U. VASP gives the energies, forces and stresses, and our own optimiser moves the atoms and the cell, with the stress corrected for the finite cutoff."}, "structure": {"cell": {"a": 4.788, "c": 6.594}, "sites": [["Nb", "3c", 0.5, 0, 0], ["Si", "6i", 0.1596, 0.3192, 0]], "relaxed_in": "vdW-DF-cx", "starting_structure": "a measured one from the Crystallography Open Database", "before_relaxation": {"space_group": "P6_222", "cell": {"a": 4.797, "c": 6.592}, "sites": [["Nb", "3c", 0.5, 0, 0], ["Si", "6i", 0.1593, 0.3186, 0]]}}, "values": {"volume_Å3_per_atom": 14.54, "density_g_per_cm3": 5.67, "formation_energy_eV_per_atom": -0.607, "band_gap_eV": 0.0, "magnetic_order": "none"}, "measured": ["Measured at an unlisted temperature: a = 4.797 Å and c = 6.592 Å (Materials Research Society Symposia Proceedings 646 N4.3.1, 2001; COD 1532204). The relaxed volume is 0.3% smaller. In the measured cell, the relaxed fractional coordinates put every atom within 0.01 Å of its measured place."], "notes_on_the_results": {"notes": ["Relaxed NbSi₂: space group P6_222, 9 atoms in the primitive cell, 14.54 Å³ per atom, 5.67 g/cm³", "Neighbours: Nb has 10 Si (4 at 2.61, 4 at 2.74 and 2 at 2.82 Å) and 4 Nb at 3.25 Å. Si has 5 Si (2 at 2.57, 1 at 2.65 and 2 at 2.82 Å) and 5 Nb (2 at 2.61, 2 at 2.74 and 1 at 2.82 Å).", "Formation energy: −0.607 eV per atom, from bcc Nb (space group Im-3m) and Si (space group Fd-3m).", "Magnetism: no moments. No lower state came from starting with parallel spins.", "Band gap (vdW-DF-cx): none, so it is a metal. The density of states at the Fermi level, averaged over about 0.1 eV, is 0.39 per eV per atom."]}, "run_times": {"this_calculation": ["VASP, vdW-DF-cx single point, 4 runs (9 atoms): from 25 s (245 k-points, light settings) to 58 s (486 k-points) on 16 vCPUs, summing to 3.2 min.", "The learned potential PET-OMat, finite-difference Hessian to precondition DFT's relaxation, 2 runs (9 atoms): 9 to 10 s each on 4 vCPUs (AMD EPYC).", "VASP, vdW-DF-cx relaxation, 2 runs (9 atoms, 3 steps): 65 s (245 k-points) and 3.2 min (486 k-points) on 16 vCPUs (AMD EPYC).", "VASP, vdW-DF-cx single point with band energies (9 atoms, 384 k-points, bands at 100 k-points): 84 s on 16 vCPUs (AMD EPYC).", "Together these used 2.4 vCPU-hours."]}}